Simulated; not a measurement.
{"formula": "SrPtS3", "space_group": "Pnma", "property": "orbital make-up of the electronic states", "method": {"name": "r²SCAN, with Löwdin's projections of the states", "program": "our DFT code", "known_error": "In our tests on 61 crystals, our DFT code and VASP agreed within 0.05 eV on a centre and 1 point on a share nine times in ten, but another choice of orbitals often changes a share by 10 to 60% of itself, and typically moves a centre by 0.1 eV, or by 0.3 for an early metal's d and 0.7 for a metal's p."}, "notes": ["Our DFT code projects the states on free atoms' orbitals, made orthogonal by Löwdin's method, and our own script averages over energy, so counts and shares are approximate.", "A shell's centre is the mean energy of the middle 80% of its filled states, over all its element's atoms, and its marks are the means around their 10% and 90% points. Its count includes its share of the bonds, so a formally empty shell has one too.", "Energies are from the valence-band top, and states are counted down to −12 eV, or −17 for S 3p. A shell may have gaps between its marks, so its centre is a mean and needn't be a level. Weight in a distant band can pull a mark far out, and the centre too.", "The shares of the highest filled and the lowest empty state are means over any states that are degenerate with them. Those within 0.3 eV can differ, since a flatter band nearby can outweigh that state.", "The rest of the states lies in shells that aren't named, such as most elements' outer s, or in no orbital, as between the atoms. Most metals' empty p shells aren't projected on, so their neighbours' counts and shares take in part of that weight.", "The empty d shell of Sr is projected on for the shares, and not for the counts.", "The d shell of Sr is wide enough to take in part of the neighbours' states, so its weight in the filled states can be too high.", "These states are calculated without spin–orbit coupling, which would split Pt 5d."], "values": {"filled_shells": {"Pt 5d": {"electrons_per_atom": 8.3, "centre_eV": -4.15, "lower_mark_eV": -6.2, "upper_mark_eV": -1.6}, "S 3p": {"electrons_per_atom": 4.8, "centre_eV": -2.86, "lower_mark_eV": -6.1, "upper_mark_eV": -0.8}}, "shares_within_0.3_eV_of_the_valence_band_top_percent": {"S 3p": 85, "Pt 5d": 8, "Sr 4d": 4, "the rest": 3}, "shares_within_0.3_eV_of_the_conduction_band_bottom_percent": {"S 3p": 49, "Pt 5d": 35, "Sr 4d": 5, "the rest": 11}, "shares_of_the_highest_filled_state_percent": {"S 3p": 92, "Pt 5d": 3, "Sr 4d": 2, "the rest": 3}, "shares_of_the_lowest_empty_state_percent": {"S 3p": 47, "Pt 5d": 35, "Sr 4d": 7, "the rest": 11}}, "structure": {"cell": {"a": 7.914, "b": 3.758, "c": 13.921}, "sites": [["Sr", "4c", 0.0879, 0.25, 0.1757], ["Pt", "4c", 0.3329, 0.25, 0.9477], ["S", "4c", 0.2003, 0.25, 0.793], ["S", "4c", 0.3399, 0.25, 0.4969], ["S", "4c", 0.4893, 0.25, 0.0949]], "relaxed_in": "r²SCAN", "starting_structure": "a calculated one from the Open Quantum Materials Database"}, "ground_state": {"method": "r²SCAN", "program": "our DFT code", "energy_above_hull_meV_per_atom": 47, "magnetic_order": "none"}, "notes_on_the_results": {"notes": ["The remaining notes are on the crystal's structure and ground state.", "At its size, the gap in r²SCAN is typically 20 to 40% too narrow, by our tests, and can be under half the real one."]}, "run_times": {"this_property": ["Our DFT code, r²SCAN single point with density of states, 2 runs (20 atoms, 96 k-points, 420-point k-mesh for the density of states): 41 to 46 s each on 16 vCPUs (AMD EPYC).", "Of these, the runs added for the analysis of the shells (methods run: r²SCAN) used 11 vCPU-minutes.", "Of these, the runs added for the analysis of the band edges (methods run: r²SCAN) used 12 vCPU-minutes.", "A calculation may also rest on runs that weren't added for it."]}}